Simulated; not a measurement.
{"formula": "Rb2ZnCl4", "space_group": "Pnma", "property": "effective masses", "method": {"name": "r²SCAN+rVV10 without spin–orbit coupling or phonons, as the bare bands' conductivity masses, averaged over each edge's carriers at 300 K", "program": "The DFT code and BoltzTraP2 26.3.1", "known_error": "In our tests against HSE06 with spin–orbit coupling, r²SCAN's mean masses were 8% off for the electrons of 12 semiconductors and 13% off for the holes of nine, which were mostly too light."}, "notes": ["A carrier's mass is the harmonic mean over directions.", "The distance to the next band is the least at one k-point, among the states within 0.1 eV of the edge.", "The remaining notes are on the crystal's structure and ground state.", "The gap of a halide in r²SCAN+rVV10 is typically 25 to 35% too narrow, by our tests."], "values": {"electron_mass_mₑ": 0.44, "electron_masses_by_direction_mₑ": {"along a": 0.42, "along b": 0.44, "along c": 0.45}, "electron_density_of_states_mass_mₑ": 0.43, "effective_density_of_conduction_states_at_300_K_per_cm3": 7.2e+18, "conduction_bottom_at": "Γ", "distance_to_the_next_conduction_band_eV": 0.81, "hole_mass_mₑ": 1.6, "hole_masses_by_direction_mₑ": {"along b": 0.6, "along a": 9.6, "along c": 12}, "hole_density_of_states_mass_mₑ": 3.2, "effective_density_of_valence_states_at_300_K_per_cm3": 1.4e+20, "valence_top_at": "Γ", "distance_to_the_next_valence_band_eV": 0.0}, "structure": {"cell": {"a": 9.23, "b": 7.092, "c": 12.513}, "sites": [["Rb", "4c", 0.0201, 0.25, 0.1743], ["Rb", "4c", 0.3726, 0.25, 0.9128], ["Zn", "4c", 0.2737, 0.25, 0.5763], ["Cl", "4c", 0.0161, 0.25, 0.9088], ["Cl", "4c", 0.1853, 0.25, 0.4074], ["Cl", "8d", 0.1757, 0.506, 0.6541]], "relaxed_in": "r²SCAN+rVV10", "starting_structure": "a calculated one from the Materials Project"}, "ground_state": {"method": "r²SCAN+rVV10", "program": "dft", "energy_above_hull_meV_per_atom": 0, "magnetic_order": "none"}, "run_times": {"this_property": ["r²SCAN+rVV10 single point with band energies, 6 runs (28 atoms, 12 k-points): from 11 s (bands at 4 k-points) to 64 s (bands at 320 k-points) on 16 vCPUs (AMD EPYC), summing to 3.8 min.", "BoltzTraP2, band interpolation and Boltzmann transport (28 atoms, 14 bands, 256 irreducible k-points): 7 s on 4 vCPUs (Intel Xeon).", "Together these used 62 vCPU-minutes."]}}